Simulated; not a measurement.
{"fragment": "Cl", "formula": "Cl", "covered_by": "Cl*, 10 in the cell, or 6.3 a nm²", "face": "PtSi(011)", "about": "Part of a network of reactions for the thermal atomic layer deposition of PtSi on itself. The slab was cut from the crystal at rev-vdW-DF2's lattice (a = 5.657, b = 3.626, c = 5.967 Å), and is 8.2 Å thick, with its lowest 50% of atoms held and Si outermost. In rev-vdW-DF2 it had the lowest surface energy of 37 endings of 9 low-index faces that aren't polar, each in its smallest cell, at chemical potentials midway between those of the film's equilibria with its two neighbouring solids. In rev-vdW-DF2's tests of this slab with Cl, CO and an adatom, a finer k-mesh than the energies' moved an energy of adsorption by up to 0.02 eV (1.4%), and more held layers by 0.11 eV (9.7%), where the percentages are of those energies' mean size.", "method": "Plane-wave PAW DFT in our DFT code. rev-vdW-DF2 made the structures and vibrations, from starts that learned potentials proposed, and r²SCAN+rVV10, optB88-vdW and RPBE are single points on those structures. optB88-vdW is close kin to rev-vdW-DF2, so their agreement shows little. RPBE has no dispersion, so it binds large fragments too weakly, to the slab and to each other. A star marks what is adsorbed. Energies are electronic, with no zero-point energy unless they say so. PET-MAD ran with D3 dispersion. The slab is Pt48Si48, with its lowest 48 atoms held, in a cell of 1.58 nm² by 22.5 Å, with a dipole correction. Its k-mesh is 2×2 shifted for structures and 2×2 shifted for energies, which are extrapolated from a Gaussian smearing of 0.2 eV. Each energy had a search for lower electronic states. rev-vdW-DF2's also tested for a magnet, and the other methods have spin only where it found one. In a bond or a structure the slab's atoms are marked (s) and the layer's (l), and z is from the slab's highest atom under the layer alone. Atoms count as bonded within 1.22 times the sum of their covalent radii plus 0.1 Å, and hollows of different stacking aren't told apart. Wavenumbers are with the slab held still, so by the reduced mass the stretch of a bond to one of its atoms is too low, by up to about half where that atom is much the lighter. The layer is held still too, so the stretch of a heavy atom's bond to one of its light atoms can be several times too low. The layer's copies are spectators, and whatever the equation names is added to them. Every structure has that same count, which stay whole on the slab but are arranged anew, and its energy is taken against the layer alone, as its own search arranged it, which needn't be the lowest way. What is added can squeeze the spectators into the rest of a small cell, which can cost more than on a wide face at this coverage. Only a metal atom that is added, bare or in a complex, may bond to spectators, and not if one of its ligands is their like. Any other bond to one counts as another species, and so as another step. Whether such a layer would form, or last at a process's temperature, isn't tested here.", "the_layer_alone_in_rev-vdW-DF2": {"copies_by_their_bonds": {"Cl to 1 Si": 8, "Cl to 1 Pt and 1 Si": 2}}, "known_errors": ["Against 9 binding energies of H, O and small molecules on Ru, Rh and Ir, derived from measurements, the mean absolute error was 0.33 eV (29% of the mean size) in rev-vdW-DF2, 0.49 (43%) in r²SCAN+rVV10, 0.33 (29%) in optB88-vdW and 0.29 (25%) in RPBE. In rev-vdW-DF2, all of them were too strong. RPBE's error is mostly that of NH₃ and two alkanes, which it binds too weakly or not at all. In rev-vdW-DF2, 7 differences between them of over 0.2 eV (0.61 on average) were 25% off, and 100% had the right sign. So rev-vdW-DF2 missed our pass mark (0.2 eV and 25%, with differences under 50% off and 85% right in sign). Trends between faces are barely tested. No measured case had a halogen, a precursor or a large ligand, or was on Mo or a compound.", "That check is of clean faces. Among spectators only two values were checked, water's binding among O on Ru and CO's barrier to burning among O on Rh (with 0.44 of a layer, against the measured 0.5), and the mean absolute error was 0.18 eV (20% of the mean size) in rev-vdW-DF2, 0.33 (37%) in r²SCAN+rVV10, 0.18 (21%) in optB88-vdW and 0.27 (30%) in RPBE. These are too few for a pass.", "A lower arrangement may exist. A fragment that is no step's reactant has seldom had such a start.", "Of 161 random states and tops on covered faces, a search twice as long from another seed found one lower by over 0.1 eV for 29 (18%), by 1.12 eV at most, and only a higher one for 25. It found one for 1 of the 2 that had none.", "In 14 random cases with no spin in the narrower cells, VASP's r²SCAN+rVV10 gave the saddles' heights over their two ends within 0.008 eV of this program's on average (1.0% of their mean size), and 0.04 eV at worst."], "search": "The learned potential PET-MAD relaxed 116 starts, and then 64 changes to the lowest. Another learned potential relaxed the lowest again. DFT relaxed 5 of the proposed structures.", "reaction": "Cl(g) → Cl*", "its_energy_eV": {"covered": {"rev-vdW-DF2": -2.46, "r²SCAN+rVV10": -2.43, "optB88-vdW": -2.5, "RPBE": -1.77, "range": "0.73 eV, 32% of their mean size (0.07 eV without RPBE)", "signs": "agree"}, "clean": {"rev-vdW-DF2": -3.82, "r²SCAN+rVV10": -4.0, "optB88-vdW": -3.79, "RPBE": -3.49}}, "rise_from_the_clean_face_eV": {"rev-vdW-DF2": 1.36, "r²SCAN+rVV10": 1.58, "optB88-vdW": 1.28, "RPBE": 1.72, "range": "0.44 eV, 30% of their mean size (0.30 eV without RPBE)", "signs": "agree"}, "in_rev-vdW-DF2": {"bonded": "Cl to 1 Si", "bonded_on_the_clean_face": "Cl to 1 Si", "bonds_to_the_slab_Å": {"Cl1–Si(s)": [2.07]}, "bader_charge_e": -0.7, "work_function_eV": {"the_layer_alone": 5.53, "with_it": 5.51}, "to_the_nearest_spectators_Å": ["Cl1–Cl(l) 3.47", "Cl1–Cl(l) 3.80", "Cl1–Cl(l) 3.99"], "structure_Å": "Cl1 0.00 0.00 1.62; Si(s) -0.38 0.16 -0.40; Cl(l) -1.58 -3.03 1.02; Cl(l) 0.38 3.78 1.61; Cl(l) 3.41 -1.99 1.02"}, "run_times": ["a search for a fragment's layers with the learned potential PET-MAD (120 atoms): 2,849 s on 16 vCPUs (AMD EPYC).", "anneals by molecular dynamics, and relaxations with a learned potential, and not DFT (106 atoms): 111 s on one shared H100.", "relaxations with a learned potential, and not DFT, 2 runs (106 to 107 atoms): 1 to 2 s each on one shared H100.", "rev-vdW-DF2 relaxation of a slab in our DFT code, 10 runs (106 to 107 atoms): 72 to 249 s each on 16 vCPUs (AMD EPYC, Intel Xeon).", "rev-vdW-DF2 single point on a slab in our DFT code, with a search for lower electronic states, 5 runs (106 to 107 atoms): 43 to 606 s each on 16 vCPUs (AMD EPYC, Intel Xeon).", "a search for a fragment's poses with the learned potential PET-MAD (97 atoms): 57 s on 16 vCPUs (AMD EPYC).", "a search for a fragment's poses among spectators with the learned potential PET-MAD (107 atoms): 590 s on 16 vCPUs (Intel Xeon).", "r²SCAN+rVV10 single point on a slab in our DFT code, with a search for lower electronic states, 2 runs (106 to 107 atoms): 118 to 173 s each on 16 vCPUs (AMD EPYC).", "optB88-vdW single point on a slab in our DFT code, with a search for lower electronic states, 2 runs (106 to 107 atoms): 63 to 106 s each on 16 vCPUs (AMD EPYC, Intel Xeon).", "RPBE single point on a slab in our DFT code, with a search for lower electronic states, 2 runs (106 to 107 atoms): 24 to 38 s each on 16 vCPUs (AMD EPYC).", "rev-vdW-DF2 force constants of an adsorbate by finite differences in our DFT code (107 atoms): 222 s on 16 vCPUs (Intel Xeon)."]}